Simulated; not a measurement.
{"formula": "Hf2VMn3", "space_group": "R-3m", "property": "Bader charges", "method": {"name": "r²SCAN, with Bader's analysis of the density", "program": "our DFT code", "known_error": "In our tests on over 100 crystals, our DFT code's and VASP's mean charges of an element differed by 0.01 e in the median, and by about 0.3 e at most, in perchlorates, where our DFT code's match a calculation with all the electrons."}, "notes": ["A Bader charge is not an oxidation state: in a salt it's usually smaller, and in an alloy it also counts how the atoms share the space.", "Our own script averages the atoms' charges, and gives any maximum of the density on a bond between two like atoms of a non-metal or metalloid to those atoms.", "Electrons between the atoms, as in an electride, count as an atom's unless the density has a maximum there.", "The values leave out spin–orbit coupling.", "The remaining notes are on the crystal's structure and ground state.", "r²SCAN can give a metal moments that are too large, or that the real one lacks, and can choose the wrong order."], "values": {"mean_charges_e": {"Hf": 1.12, "V": 0.1, "Mn": -0.78}, "mean_basin_volumes_Å3": {"Hf": 15.8, "V": 13.9, "Mn": 16.4}}, "structure": {"cell": {"a": 5.231, "c": 11.986}, "sites": [["Hf", "6c", 0, 0, 0.3755], ["V", "3a", 0, 0, 0], ["Mn", "9d", 0.5, 0, 0.5]], "relaxed_in": "r²SCAN", "starting_structure": "a calculated one from the Alexandria database"}, "ground_state": {"method": "r²SCAN", "program": "our DFT code", "energy_above_hull_meV_per_atom": 1, "magnetic_order": "ferrimagnetic"}, "run_times": {"this_property": ["Our DFT code, r²SCAN single point with Bader charges (6 atoms, 10×10×10 k-mesh, spin-polarised): 65 s on 4 vCPUs (AMD EPYC)."]}}